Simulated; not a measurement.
{"formula": "Ba12RhAu6", "space_group": "R-3", "property": "relaxed structure and formation energy", "method": {"name": "r²SCAN", "program": "dft", "known_error": "On alloys and other crystals with few anions or none in our tests, it missed measured formation enthalpies by 0.05 eV per atom and volumes by 1.5% on average. Its competing phases and elements may have used any of our builds. Put on one zero, their energies agreed within 0.13 meV per atom in nine of ten, but about one magnetic run in fifty ended in another state."}, "notes": ["A learned potential took the relaxation's first steps, and DFT finished it. No distortion of lower symmetry was looked for, except any that an order of spins or orbitals brings, so the crystal may be unstable against one.", "The values with spin–orbit coupling rest on a further run, with no atom moved. All the others leave it out.", "The hull is built from a list of measured and predicted phases of these elements, in the same method. Most of those were relaxed by a learned potential and then loosely by DFT, which in a few left the potential's cell as it was.", "In our tests the cohesive energies of 22 transition metals missed by 0.4 eV per atom on average, and a compound carries its elements' errors in proportion.", "The states at the Fermi level are averaged over about 0.1 eV.", "A label such as Ba1 counts that element's sites, in the structure's order.", "The formation energy is relative to bcc Ba, fcc Rh and fcc Au.", "Our list of phases has no other structure of this formula, so none was compared."], "structure": {"cell": {"a": 14.378, "c": 13.653}, "sites": [["Ba", "18f", 0.0264, 0.2171, 0.3955], ["Ba", "18f", 0.0412, 0.1957, 0.8832], ["Rh", "3a", 0, 0, 0], ["Au", "18f", 0.0454, 0.2663, 0.6454]], "relaxed_in": "r²SCAN", "before_relaxation": {"source": "a calculated one from the Alexandria database", "space_group": "R-3", "cell": {"a": 14.553, "c": 13.749}, "sites": [["Ba", "18f", 0.0269, 0.2158, 0.3941], ["Ba", "18f", 0.0403, 0.1953, 0.8818], ["Rh", "3a", 0, 0, 0], ["Au", "18f", 0.0446, 0.2662, 0.6443]]}}, "values": {"formation_energy_eV_per_atom": -0.561, "energy_above_hull_meV_per_atom": 9, "cohesive_energy_eV_per_atom": 3.21, "band_gap_eV": 0.0, "states_at_fermi_level_per_eV_per_atom": 0.61, "unenhanced_sommerfeld_coefficient_mJ_per_K2_per_mol_of_atoms": 1.44, "density_g_per_cm3": 5.98, "volume_Å3_per_atom": 42.88, "magnetic_order": "none", "formation_energy_with_spin_orbit_eV_per_atom": -0.559, "band_gap_with_spin_orbit_eV": 0.0, "states_at_fermi_level_with_spin_orbit_per_eV_per_atom": 0.65, "dimensions_of_bonding": 3, "is_polar": false, "nearest_neighbours_Å": {"Ba–Rh": 3.02, "Ba–Au": 3.21}, "neighbours": {"Ba1": "4 Au (1 at 3.21, 1 at 3.24 and 2 at 3.47 Å) and 3 Ba at 4.10 Å", "Ba2": "1 Rh at 3.02 Å and 3 Au (1 at 3.36, 1 at 3.39 and 1 at 3.79 Å)", "Rh": "6 Ba at 3.02 Å [octahedron, angles 85 to 95°]", "Au": "7 Ba at 3.21 to 3.79 Å"}, "lowest_mixture_of_other_formulas": [{"formula": "Ba3Au2", "space_group": "R-3", "share_of_atoms": 0.526, "formation_energy_eV_per_atom": -0.657, "structure_is_from": "the Materials Project"}, {"formula": "Ba6RhAu2", "space_group": "P2_1/c", "share_of_atoms": 0.474, "formation_energy_eV_per_atom": -0.472, "structure_is_from": "OQMD"}], "energy_above_that_mixture_meV_per_atom": 9}, "notes_on_the_results": {"notes": ["The relaxed crystal is itself among the listed phases, one from Alexandria.", "No lower state came from starting with parallel spins."]}, "run_times": {"relaxation_and_ground_state": ["The learned potential PET-MAD, first guess at the structure, which DFT may not use (19 atoms): 9 s on 4 vCPUs (Intel Xeon).", "r²SCAN single point, 4 runs (19 atoms): from 20 s (54 k-points, light settings) to 51 s (54 k-points, spin-polarised, light settings) on 16 vCPUs, summing to 2.2 min.", "r²SCAN relaxation, 2 runs (19 atoms): 22 s (54 k-points, 6 steps) and 23 s (128 k-points, 2 steps) on 16 vCPUs.", "r²SCAN single point with band energies (19 atoms, 81 k-points, bands at 70 k-points): 65 s on 16 vCPUs (Intel Xeon).", "r²SCAN single point with density of states (19 atoms, 3×3×3 k-mesh, 6×6×6 k-mesh for the density of states): 14 s on 16 vCPUs (AMD EPYC).", "r²SCAN+SOC single point with density of states (19 atoms, 3×3×3 k-mesh, 6×6×6 k-mesh for the density of states): 76 s on 16 vCPUs (Intel Xeon).", "Together these used 89 vCPU-minutes."]}}